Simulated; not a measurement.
{"formula": "Ta5Ru4Rh", "space_group": "P4/mmm", "property": "Mössbauer parameters", "of": {"nucleus": "99Ru"}, "method": {"name": "r²SCAN", "program": "dft", "known_error": "In our tests its isomer shifts missed 11 measured ones by 0.06 mm/s on average, of a range of 1.9."}, "notes": ["The parameters are for atoms at rest. Velocities are for the γ ray of 89.4 keV. The coupling is eQVzz, for the excited level's tabulated quadrupole moment Q of +231 mb (Stone, IAEA, INDC(NDS)-0833, 2021). A site's number counts its element's sites in the structure's order.", "The isomer shift is against Ru metal, from the density at the nucleus by a straight line that is fitted to the measured shifts of 11 sites. Four of those are complex ions, which we calculated in salts of our own choice. We haven't compared this nucleus's calculated couplings with measured ones.", "Spin–orbit coupling is left out, which can move the gradients at and beside Ta. In our tests it moved some heavy elements' by next to nothing, and Bi's in Bi₂Se₃ by over half."], "structure": {"cell": {"a": 3.014, "c": 17.386}, "sites": [["Ta", "1a", 0, 0, 0], ["Ta", "2g", 0, 0, 0.198], ["Ta", "2g", 0, 0, 0.3949], ["Ru", "2h", 0.5, 0.5, 0.1064], ["Ru", "2h", 0.5, 0.5, 0.2911], ["Rh", "1d", 0.5, 0.5, 0.5]], "relaxed_in": "r²SCAN", "starting_structure": "a calculated one from the Alexandria database"}, "values": {"sites": {"Ru1": {"isomer_shift_mm_per_s": 0.02, "quadrupole_coupling_mm_per_s": 0.11, "Vzz_1e21_V_per_m2": 1.39, "asymmetry": 0, "Vzz_axis": "along c"}, "Ru2": {"isomer_shift_mm_per_s": 0.03, "quadrupole_coupling_mm_per_s": 0.03, "Vzz_1e21_V_per_m2": 0.4, "asymmetry": 0, "Vzz_axis": "along c"}}, "mean_isomer_shift_mm_per_s": 0.03}, "ground_state": {"method": "r²SCAN", "program": "dft", "energy_above_hull_meV_per_atom": 75, "magnetic_order": "none"}, "notes_on_the_results": {"notes": ["By Löwdin's projections, Ru1's d orbitals hold 7.33 electrons, and dxy + dx²−y² − (dxz + dyz)/2 − dz² is −0.04, with z along the axis of Vzz; Ru2's d orbitals hold 7.32 electrons, and dxy + dx²−y² − (dxz + dyz)/2 − dz² is −0.04, with z along the axis of Vzz. These counts move charge from anions to cations, so they compare only between sites with like neighbours, and to about 0.03 electron. A positive imbalance makes Vzz more positive, but uneven p orbitals, which aren't counted, often outweigh it."]}, "run_times": {"this_property": ["r²SCAN single point with electric field gradients, 2 runs (10 atoms): 8 s (1,350 k-points) and 22 s (2,646 k-points) on 16 vCPUs (AMD EPYC).", "r²SCAN single point (10 atoms, 512 k-points): 24 s on 4 vCPUs (AMD EPYC).", "Together these used 9.6 vCPU-minutes."]}}